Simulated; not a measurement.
{"formula": "NbV14W", "space_group": "Cmmm", "property": "electric field gradients and quadrupole couplings", "method": {"name": "r²SCAN", "program": "dft", "known_error": "In our tests on 74 crystals, none a known magnet or with a U, 83 quadrupole couplings lay typically 10% from the measured ones, but small ones can be far off, and in four salts with nearly degenerate d orbitals Fe's Mössbauer splittings were mostly 1.6 to 3 times too large."}, "notes": ["The gradients are for atoms at rest. Vzz is the tensor's principal value of largest size. A coupling is the size of eQVzz/h, for the isotope's tabulated quadrupole moment Q (Stone, IAEA, INDC(NDS)-0833, 2021). A site's number counts its element's sites in the structure's order.", "Spin–orbit coupling is left out, which can move the gradients at and beside W. In our tests it moved some heavy elements' by next to nothing, and Bi's in Bi₂Se₃ by over half.", "We haven't compared a gradient at W with measurement, so the known error doesn't cover it.", "The remaining notes are on the crystal's structure and ground state.", "r²SCAN can give a metal moments that are too large, or that the real one lacks, and can choose the wrong order."], "caution": "Some of these results are doubtful; see the notes after them.", "structure": {"cell": {"a": 6.097, "b": 8.667, "c": 8.446}, "sites": [["Nb", "2a", 0, 0, 0], ["V", "2c", 0.5, 0, 0.5], ["V", "2d", 0, 0, 0.5], ["V", "4e", 0.25, 0.25, 0], ["V", "4f", 0.25, 0.25, 0.5], ["V", "8n", 0, 0.2514, 0.2567], ["V", "8o", 0.251, 0, 0.2577], ["W", "2b", 0.5, 0, 0]], "relaxed_in": "r²SCAN", "starting_structure": "a calculated one from the Alexandria database"}, "values": {"sites": {"Nb": {"Vzz_1e21_V_per_m2": -2.79, "asymmetry": 0.15, "Vzz_axis": "at 89° to its shortest bond (to V)", "isotope": "93Nb", "quadrupole_coupling_size_MHz": 21.6, "highest_NQR_line_MHz": 3.58}, "V1": {"Vzz_1e21_V_per_m2": -0.46, "asymmetry": 0.14, "isotope": "51V", "quadrupole_coupling_size_MHz": 0.577, "highest_NQR_line_MHz": 0.123}, "V2": {"Vzz_1e21_V_per_m2": 1.49, "asymmetry": 0.94, "isotope": "51V", "quadrupole_coupling_size_MHz": 1.87, "highest_NQR_line_MHz": 0.363}, "V3": {"Vzz_1e21_V_per_m2": -2.07, "asymmetry": 0.11, "isotope": "51V", "quadrupole_coupling_size_MHz": 2.6, "highest_NQR_line_MHz": 0.556}, "V4": {"Vzz_1e21_V_per_m2": -1.62, "asymmetry": 0.49, "isotope": "51V", "quadrupole_coupling_size_MHz": 2.04, "highest_NQR_line_MHz": 0.426}, "V5": {"Vzz_1e21_V_per_m2": -0.37, "asymmetry": 0.99, "isotope": "51V", "quadrupole_coupling_size_MHz": 0.467, "highest_NQR_line_MHz": 0.089}, "V6": {"Vzz_1e21_V_per_m2": -0.98, "asymmetry": 0.63, "isotope": "51V", "quadrupole_coupling_size_MHz": 1.23, "highest_NQR_line_MHz": 0.252}, "W": {"Vzz_1e21_V_per_m2": 2.83, "asymmetry": 0.35}}}, "ground_state": {"method": "r²SCAN", "program": "dft", "energy_above_hull_meV_per_atom": 27, "magnetic_order": "antiferromagnetic"}, "notes_on_the_results": {"notes": ["At Nb, a coarser mesh of k-points changes the gradient by 6%.", "By Löwdin's projections, Nb's d orbitals hold 4.65 electrons, and dxy + dx²−y² − (dxz + dyz)/2 − dz² is 0.00, with z along the axis of Vzz. These counts move charge from anions to cations, so they compare only between sites with like neighbours, and to about 0.03 electron. A positive imbalance makes Vzz more positive, but uneven p orbitals, which aren't counted, often outweigh it.", "At V1, V2, V3, V4, V5, V6 and W, a coarser mesh of k-points may change the gradient by up to a quarter, or by 0.04 × 10²¹ V/m² where it is small.", "The gradients are those of the magnetic state, whose order, uneven filling of the orbitals or slight distortion can give a site a gradient or an asymmetry that the structure's symmetry forbids. Where it makes a site's atoms differ, the largest is given. Vzz runs from −2.07 to +1.78 at V3 and from −1.62 to −0.33 at V4. An NQR line leaves out the hyperfine field of that order, which would split it.", "Where the asymmetry is near 1, Vzz's sign and axis say little.", "The remaining notes are on the crystal's structure and ground state.", "In its magnetic order, a distortion strains the crystal by up to 0.6% and shifts atoms by up to 0.02 Å, which is averaged out in the structure that is given."]}, "run_times": {"this_property": ["r²SCAN single point with electric field gradients, 2 runs (32 atoms, spin-polarised): 3.4 min (140 k-points) and 5.8 min (240 k-points) on 16 vCPUs (Intel Xeon).", "r²SCAN single point (32 atoms, 480 k-points, spin-polarised): 18 min on 16 vCPUs (Intel Xeon).", "Together these used 7.3 vCPU-hours."]}}